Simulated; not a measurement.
{"formula": "CsHgNiCl6", "space_group": "C2", "property": "magnetic ordering temperature, exchange couplings and magnons", "method": {"name": "r²SCAN+U+rVV10 (U = 2.4 eV on Ni) fit to collinear orders' energies, with a classical Monte Carlo", "program": "The DFT code and UppASD 6.0.2", "known_error": "On oxides and fluorides with a U it was mostly too low, and came within a quarter of the measured ordering temperature for 7 of 9 in our first test but only 1 of 11 in a second, where it gave 0.1 to 2 times the measured one, and it was far too high for a ferromagnetic iodide."}, "notes": ["These values belong to the calculated collinear order, which may well not be the real one, and another order would have others.", "The couplings are from the energies of collinear orders, with the relaxed crystal held. 12 runs were made, in cells of up to 36 atoms. The k-meshes have 18 to 45 points.", "The Curie–Weiss temperature is much rougher than an ordering temperature, and can have the wrong sign where couplings compete.", "With the same couplings, quantum spins S would have mean-field and Curie–Weiss temperatures (S + 1)/S times as large as these classical ones.", "With a U the couplings and magnons may still be too strong. Classical spins order too low, which can hide that in the temperature.", "The values leave out spin–orbit coupling.", "The remaining notes are on the crystal's structure and ground state.", "The ground state's two gaps alone don't show whether spin–orbit coupling has inverted the bands.", "In our tests on five chlorides and bromides, the gap in r²SCAN with a U was up to 1.5 eV too narrow.", "r²SCAN+U+rVV10 can choose the wrong magnetic order, or give one to a crystal that really has none."], "caution": "Some of these results are doubtful; see the notes after them.", "structure": {"cell": {"a": 6.715, "b": 10.731, "c": 7.775, "beta": 92.65}, "sites": [["Cs", "2a", 0, 0, 0], ["Hg", "2b", 0, 0.6797, 0.5], ["Ni", "2b", 0, 0.336, 0.5], ["Cl", "4c", 0.1303, 0.4976, 0.6824], ["Cl", "4c", 0.1626, 0.1987, 0.6931], ["Cl", "4c", 0.2055, 0.8335, 0.6754]], "relaxed_in": "r²SCAN+U+rVV10 (U = 2.4 eV on Ni)", "starting_structure": "a calculated one from the Alexandria database"}, "values": {"neel_temperature_K": null}, "ground_state": {"method": "r²SCAN+U+rVV10", "program": "dft", "energy_above_hull_meV_per_atom": 130, "magnetic_order": "antiferromagnetic", "kind_of_order_is_decided_in_this_method": false}, "notes_on_the_results": {"notes": ["The fit is too poor for any of the figures below to be given as a value. Such a misfit comes from couplings of more than two spins, from orbitals that are filled differently in different orders, or from longer couplings than could be fitted.", "They are fitted to E = −Σ J e·e over pairs of unit vectors, so a positive J favours parallel spins. There are 3 couplings, out to 7.8 Å, which take in those of longer bonds. Of the couplings, 2 are too small to tell from none, and taken as none. The fit misses the energies by 0.44 meV per spin, where those energies span 1.1 meV per spin. The spins are Ni 1.0 μB, as their shares of the net moment when all are parallel.", "The chief couplings in meV, each with the first atom's number of such neighbours and how their spins lie: Ni–Ni −0.22 (2 at 6.71 Å, opposed).", "All of one atom's couplings add up to: Ni +0.45 meV. In such a sum each counts as positive where it favours this order. In the model, parallel spins lie 0.45 meV per spin above this order, with the structure held.", "In the model this order is stable against every small turn, so no spiral, canting or other order lies lower.", "In a classical Monte Carlo (UppASD) it orders at 0.06 K, against 1.7 K in mean field. Its couplings of over a twentieth of the strongest join the spins only into chains. The Monte Carlo's figure then rests on what little holds the order together, and on the shape of the sample that was simulated, so it isn't given as a value. Whether and where the real crystal orders would also depend on quantum fluctuations and on the anisotropy, which is left out. The Curie–Weiss temperature is −1.7 K.", "Magnons, by UppASD's linear spin-wave theory without anisotropy: their band is 0.90 meV wide, and long waves travel at 0.91 km/s in the fastest direction. The long waves' speed in the slowest direction couldn't be settled.", "The remaining notes are on the crystal's structure and ground state.", "The magnetic order is undecided, since the lowest states are too close to rank with confidence.", "The gap depends on the order: in r²SCAN+U+rVV10 and on the same k-points, another state, with a net moment of 1.0 μB per formula unit, has a gap that is 0.11 eV narrower."]}, "run_times": {"this_property": ["r²SCAN+U+rVV10 single point, 12 runs (spin-polarised): from 31 s (18 atoms, 36 k-points) to 2.1 min (36 atoms, 18 k-points) on 16 vCPUs, summing to 13 min.", "UppASD, classical Heisenberg Monte Carlo temperature scan with the model's ground state and spin waves (2 spins and 2 couplings per cell, supercells of some thousands of spins): 17 s on 16 vCPUs (Intel Xeon).", "Together these used 3.5 vCPU-hours."]}}